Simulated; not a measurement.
{"formula": "ScNb5", "space_group": "Cmmm", "property": "plasma frequency and Fermi velocity", "method": {"name": "r²SCAN", "program": "The DFT code and BoltzTraP2 26.3.1", "known_error": "In our tests on 28 metals, its plasma frequencies missed the measured ones by 13% in the median and were mostly too high, most of all in the magnets Fe and FeSn, at 1.7 and 2.6 times the measured."}, "notes": ["BoltzTraP2 interpolated the bands from 2100 irreducible k-points. The sums over the Fermi surface are at 300 K, without spin–orbit coupling. The plasma frequency is Drude's, unscreened. All electrons are taken to have one mean free path λ, which isn't calculated. Correlations that make electrons heavier are left out."], "values": {"plasma_frequency_eV": 5.02, "rms_fermi_velocity_1e5_m_per_s": 3.56, "resistivity_times_mean_free_path_1e-16_ohm_m2": 7.59, "lowest_plasma_frequency_eV": 3.94, "highest_plasma_frequency_eV": 5.6, "resistivity_times_mean_free_path_along_best_axis_1e-16_ohm_m2": 6.29, "resistivity_times_mean_free_path_along_worst_axis_1e-16_ohm_m2": 12.3}, "structure": {"cell": {"a": 4.745, "b": 9.916, "c": 4.777}, "sites": [["Sc", "2a", 0, 0, 0], ["Nb", "2c", 0.5, 0, 0.5], ["Nb", "4i", 0, 0.3246, 0], ["Nb", "4j", 0, 0.1763, 0.5]], "relaxed_in": "r²SCAN", "starting_structure": "a calculated one from the Alexandria database"}, "ground_state": {"method": "r²SCAN", "program": "dft", "energy_above_hull_meV_per_atom": 107, "magnetic_order": "none"}, "notes_on_the_results": {"notes": ["The plasma frequency is 5.60 eV along a, 5.37 along c and 3.94 along b, with a root mean square of 5.02. On their own k-mesh, these sums have 1.43 states per eV and atom at the Fermi level.", "The resistivity times λ is 6.29 × 10⁻¹⁶ Ω m² along a, 6.46 along c and 12.3 along b, with a harmonic mean of 7.59."]}, "run_times": {"this_property": ["r²SCAN single point with band energies (6 atoms, 420 k-points, bands at 125 k-points): 21 s on 4 vCPUs (Intel Xeon).", "r²SCAN single point with band energies, 7 runs (6 atoms, 420 k-points): from 6 s (bands at 320 k-points) to 18 s (bands at 1,050 k-points) on 16 vCPUs (Intel Xeon), summing to 87 s.", "BoltzTraP2, band interpolation and Boltzmann transport, 4 runs (6 atoms, 8 bands): from 4 s (125 irreducible k-points) to 22 s (2,100 irreducible k-points) on 4 vCPUs (AMD EPYC), summing to 37 s.", "Together these used 27 vCPU-minutes."]}}